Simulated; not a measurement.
{"formula": "Zn5GaAl6", "space_group": "P2/m", "property": "electric field gradients and quadrupole couplings", "method": {"name": "r²SCAN", "program": "dft", "known_error": "In our tests on 74 crystals, 83 quadrupole couplings of various elements lay typically 10% from the measured ones, and within 25% four times in five, though small ones can be far off."}, "notes": ["The gradients are for atoms at rest. Vzz is the tensor's principal value of largest size. A coupling is the size of eQVzz/h, for the isotope's tabulated quadrupole moment Q (Stone, IAEA, INDC(NDS)-0833, 2021). A site's number counts its element's sites in the structure's order."], "caution": "Some of these results are doubtful; see the notes after them.", "values": {"sites": {"Zn1": {"Vzz_1e21_V_per_m2": -1.12, "asymmetry": 0.95, "isotope": "67Zn", "quadrupole_coupling_size_MHz": 3.32, "highest_NQR_line_MHz": 0.884}, "Zn2": {"Vzz_1e21_V_per_m2": -1.14, "asymmetry": 0.46, "isotope": "67Zn", "quadrupole_coupling_size_MHz": 3.37, "highest_NQR_line_MHz": 0.973}, "Zn3": {"Vzz_1e21_V_per_m2": -1.06, "asymmetry": 0.31, "isotope": "67Zn", "quadrupole_coupling_size_MHz": 3.13, "highest_NQR_line_MHz": 0.923}, "Ga": {"Vzz_1e21_V_per_m2": -1.82, "asymmetry": 0.06, "isotope": "69Ga", "quadrupole_coupling_size_MHz": 7.51, "highest_NQR_line_MHz": 3.76}, "Al1": {"Vzz_1e21_V_per_m2": 0.49, "asymmetry": 0.65, "Vzz_axis": "at 40° to its shortest bond (to Zn)", "isotope": "27Al", "quadrupole_coupling_size_MHz": 1.75, "highest_NQR_line_MHz": 0.491}, "Al2": {"Vzz_1e21_V_per_m2": 0.54, "asymmetry": 0.66, "Vzz_axis": "at 55° to its shortest bond (to Zn)", "isotope": "27Al", "quadrupole_coupling_size_MHz": 1.91, "highest_NQR_line_MHz": 0.536}}}, "structure": {"cell": {"a": 4.803, "b": 5.671, "c": 6.824, "beta": 90.21}, "sites": [["Zn", "1a", 0, 0, 0], ["Zn", "2m", 0.3313, 0, 0.6685], ["Zn", "2n", 0.3371, 0.5, 0.6654], ["Ga", "1b", 0, 0.5, 0], ["Al", "2j", 0.5, 0.2476, 0], ["Al", "4o", 0.1685, 0.2484, 0.3359]], "relaxed_in": "r²SCAN", "starting_structure": "a calculated one from the Alexandria database"}, "ground_state": {"method": "r²SCAN", "program": "dft", "energy_above_hull_meV_per_atom": 55, "magnetic_order": "none"}, "notes_on_the_results": {"notes": ["At Al1, a coarser mesh of k-points changes the gradient by 9%.", "At Al2, a coarser mesh of k-points changes the gradient by 6%.", "By Löwdin's projections, Al1's p orbital along the axis of Vzz holds 0.87 electrons, and the two across it 0.80 each on average; Al2's p orbital along the axis of Vzz holds 0.93 electrons, and the two across it 0.83 each on average. These counts move charge from anions to cations, so they compare only between sites with like neighbours, and to about 0.03 electron. In our tests an imbalance of under 0.2 electron followed the gradient poorly.", "At Zn1, Zn2, Zn3 and Ga, a coarser mesh of k-points may change the gradient by up to a quarter, or by 0.04 × 10²¹ V/m² where it is small.", "Where the asymmetry is near 1, Vzz's sign and axis say little.", "The remaining notes are on the crystal's structure and ground state.", "The crystal's relaxation began in space group P-1 with 12 atoms in the primitive cell, and ended within 0.03 Å of the higher symmetry of space group P2/m.", "Another structure of this formula, one from Alexandria in space group C2/m, lies 12 meV per atom below the crystal."]}, "run_times": {"this_property": ["r²SCAN single point with electric field gradients, 2 runs (12 atoms): 11 s (480 k-points) and 18 s (980 k-points) on 16 vCPUs (AMD EPYC).", "r²SCAN single point (12 atoms, 480 k-points): 16 s on 16 vCPUs (AMD EPYC).", "Together these used 12 vCPU-minutes."]}}